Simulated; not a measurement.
{"step": "N2H4* → NH2NH* + H*", "covered_by": "tmm*, 2 in the cell, or 2.0 a nm²", "abbreviations": {"tmm": "trimethylenemethane, C4H6"}, "face": "Ru(0001)", "about": "Part of a network of reactions for the thermal atomic layer deposition of Ru on itself. The slab was cut from the crystal at rev-vdW-DF2's lattice (a = 2.711, c = 4.276 Å), and is 6.4 Å thick, with its lowest 50% of atoms held. In rev-vdW-DF2's tests of this slab with Cl, CO and an adatom, a finer k-mesh than the energies' moved an energy of adsorption by up to 0.01 eV (0.5%), a wider cell (where the site was the same) by 0.01 eV (0.6%), and more held layers by 0.07 eV (3.3%), where the percentages are of those energies' mean size.", "method": "Plane-wave PAW DFT in our DFT code. rev-vdW-DF2 made the structures and vibrations, from starts that learned potentials proposed, and r²SCAN+rVV10, optB88-vdW and RPBE are single points on those structures. optB88-vdW is close kin to rev-vdW-DF2, so their agreement shows little. RPBE has no dispersion, so it binds large fragments too weakly, to the slab and to each other. A star marks what is adsorbed. Energies are electronic, with no zero-point energy unless they say so. PET-MAD ran with D3 dispersion. The slab is Ru64, with its lowest 32 atoms held, in a cell of 1.02 nm² by 22.5 Å, with a dipole correction. Its k-mesh is 2×2 shifted for structures and 3×3 shifted for energies, which are extrapolated from a Gaussian smearing of 0.2 eV. Each energy had a search for lower electronic states. rev-vdW-DF2's also tested for a magnet, and the other methods have spin only where it found one. In a bond or a structure the slab's atoms are marked (s) and the layer's (l), and z is from the slab's highest atom under the layer alone. Atoms count as bonded within 1.22 times the sum of their covalent radii plus 0.1 Å, and hollows of different stacking aren't told apart. Wavenumbers are with the slab held still, so by the reduced mass the stretch of a bond to one of its atoms is too low, by up to about half where that atom is much the lighter. The layer is held still too, so the stretch of a heavy atom's bond to one of its light atoms can be several times too low. The layer's copies are spectators, and whatever the equation names is added to them. Every structure has that same count, which stay whole on the slab but are arranged anew, and its energy is taken against the layer alone, as its own search arranged it, which needn't be the lowest way. What is added can squeeze the spectators into the rest of a small cell, which can cost more than on a wide face at this coverage. Only a metal atom that is added, bare or in a complex, may bond to spectators, and not if one of its ligands is their like. Any other bond to one counts as another species, and so as another step. Whether such a layer would form, or last at a process's temperature, isn't tested here. Each reactant and product is at its lowest found, in a cell of its own with the whole layer.", "the_layer_alone_in_rev-vdW-DF2": {"copies_by_their_bonds": {"C to 1 Ru (×3)": 2}}, "search": "The learned potential PET-MAD began 18 scans and 40 guesses with the bonds half made, tried tops in 64 further arrangements of the spectators, and refined the lowest. DFT tried 3 of its lowest paths, and a lower one may exist. Moves between sites, of the spectators too, are taken to be faster than the step.", "known_errors": ["Against 15 barriers of small molecules on Ru, Rh, Ir and NiAl, derived from measurements (three are those of functionals that match molecular beams, one of them RPBE), the mean absolute error was 0.41 eV (46% of the mean size) in rev-vdW-DF2, 0.50 (55%) in r²SCAN+rVV10, 0.35 (39%) in optB88-vdW and 0.16 (18%) in RPBE. On average rev-vdW-DF2 put the 7 from the gas 0.56 eV (77%) too low, the 5 splittings on the surface 0.29 eV (31%) too low and the 3 recombinations 0.28 eV (22%) too high. In rev-vdW-DF2, 29 differences between them of over 0.2 eV (0.87 on average) were 58% off, and 86% had the right sign. So rev-vdW-DF2 missed our pass mark (0.2 eV and 25%, with differences under 50% off and 85% right in sign). RPBE met it. Trends between faces are barely tested. No measured case had a halogen, a precursor or a large ligand, or was on Mo or a silicide.", "That check is of clean faces. Among spectators only two values were checked, water's binding among O on Ru and CO's barrier to burning among O on Rh (with 0.44 of a layer, against the measured 0.5), and the mean absolute error was 0.18 eV (20% of the mean size) in rev-vdW-DF2, 0.33 (37%) in r²SCAN+rVV10, 0.18 (21%) in optB88-vdW and 0.27 (30%) in RPBE. These are too few for a pass.", "A lower arrangement may exist. A fragment that is no step's reactant has seldom had such a start.", "Of 161 random states and tops on covered faces, a search twice as long from another seed found one lower by over 0.1 eV for 29 (18%), by 1.12 eV at most, and only a higher one for 25. It found one for 1 of the 2 that had none.", "In 14 random cases with no spin in the narrower cells, VASP's r²SCAN+rVV10 gave the saddles' heights over their two ends within 0.008 eV of this program's on average (1.0% of their mean size), and 0.04 eV at worst."], "outcome": "The top is a saddle that was converged on DFT's forces, with a negative curvature along its mode. DFT relaxations from its two sides gave the structures before and after it. Those could stop at 0.05 eV/Å, so either may be a shelf and no true minimum.", "top_above_the_reactants_eV": {"covered": {"rev-vdW-DF2": 0.71, "r²SCAN+rVV10": 0.73, "optB88-vdW": 0.77, "RPBE": 0.84, "range": "0.13 eV, 17% of their mean size (0.06 eV without RPBE)"}, "clean": {"rev-vdW-DF2": 0.86, "r²SCAN+rVV10": 0.93, "optB88-vdW": 0.9, "RPBE": 0.92}}, "top_above_the_free_molecule_eV": {"covered": {"rev-vdW-DF2": -0.62, "r²SCAN+rVV10": -0.75, "optB88-vdW": -0.53, "RPBE": 0.57, "range": "1.32 eV, 214% of their mean size (0.22 eV without RPBE)", "signs": "differ, but only by RPBE's"}, "clean": {"rev-vdW-DF2": -0.87, "r²SCAN+rVV10": -0.98, "optB88-vdW": -0.78, "RPBE": 0.13}}, "top_above_the_products_eV": {"covered": {"rev-vdW-DF2": 1.62, "r²SCAN+rVV10": 1.74, "optB88-vdW": 1.61, "RPBE": 1.6, "range": "0.14 eV, 9% of their mean size (0.13 eV without RPBE)"}, "clean": {"rev-vdW-DF2": 1.6, "r²SCAN+rVV10": 1.74, "optB88-vdW": 1.58, "RPBE": 1.53}}, "reaction_energy_eV": {"covered": {"rev-vdW-DF2": -0.91, "r²SCAN+rVV10": -1.01, "optB88-vdW": -0.84, "RPBE": -0.76, "range": "0.25 eV, 28% of their mean size (0.17 eV without RPBE)", "signs": "agree"}, "clean": {"rev-vdW-DF2": -0.74, "r²SCAN+rVV10": -0.81, "optB88-vdW": -0.68, "RPBE": -0.61}}, "rise_of_the_top_from_the_clean_face_eV": {"rev-vdW-DF2": 0.26, "r²SCAN+rVV10": 0.24, "optB88-vdW": 0.24, "RPBE": 0.44, "range": "0.20 eV, 68% of their mean size (0.02 eV without RPBE)", "signs": "agree"}, "rates": {"about": "By transition-state theory, at kT/h over the highest in free energy of the top and the two sides, with no tunnelling, diffusion or count of equivalent paths. Where two fragments meet, a constant is per site, and is to be multiplied by both coverages. The adsorbate's atoms vibrate harmonically on a rigid slab, with imaginary modes and those under 50 cm⁻¹ raised to that, which understates the entropy of what is loosely bound. They leave out the layer's own vibrations and the entropy of its arrangements.", "°C": [200, 300, 400], "forward": {"rev-vdW-DF2_zero_point_change_to_the_top_eV": -0.24, "rev-vdW-DF2_prefactor_over_the_top_at_300_°C_per_s": "6.4e+12", "log10_rate_constant_per_s": {"rev-vdW-DF2": [7.7, 8.7, 9.4], "r²SCAN+rVV10": [7.6, 8.5, 9.3], "optB88-vdW": [7.1, 8.2, 9.0], "RPBE": [6.4, 7.6, 8.4], "range": [1.3, 1.1, 1.0], "range_without_RPBE": [0.6, 0.5, 0.4]}}, "backward": {"rev-vdW-DF2_zero_point_change_to_the_top_eV": -0.1, "rev-vdW-DF2_prefactor_over_the_top_at_300_°C_per_s": "2.7e+13", "log10_rate_constant_per_s": {"rev-vdW-DF2": [-2.9, 0.1, 2.1], "r²SCAN+rVV10": [-4.1, -1.0, 1.3], "optB88-vdW": [-2.8, 0.1, 2.2], "RPBE": [-2.6, 0.3, 2.3], "range": [1.5, 1.3, 1.0], "range_without_RPBE": [1.3, 1.1, 0.9]}}, "from_the_gas": {"about": "Of an ideal gas that is trapped at every collision, and then either leaves or takes this step, on 15 sites a nm². It assumes a free way to where the path begins, which may be a ready hole in the layer, so the real chance may be orders of magnitude lower.", "collisions_per_site_and_s_at_10_Pa": [14000.0, 13000.0, 12000.0], "log10_chance_per_collision_if_the_way_in_is_free": {"rev-vdW-DF2": [0.0, 0.0, 0.0], "r²SCAN+rVV10": [0.0, 0.0, 0.0], "optB88-vdW": [0.0, 0.0, 0.0], "RPBE": [-8.8, -7.9, -7.3], "range": [8.8, 7.9, 7.3], "range_without_RPBE": [0.0, 0.0, 0.0]}}}, "in_rev-vdW-DF2": {"apart": {"N2H4*": "N to 1 Ru (×2)", "H*": "H to 3 Ru", "NH2NH*": "N to 2 Ru; N to 1 Ru"}, "along_the_path": {"before": {"eV_against_the_top_on_the_structures_mesh": -0.71, "parting_N1–H2_Å": 1.03, "bonded": "N to 1 Ru (×2)"}, "top": {"eV_against_the_top_on_the_structures_mesh": 0.0, "parting_N1–H2_Å": 1.5, "bonded": "N to 1 Ru (×2); H to 1 Ru"}, "after": {"eV_against_the_top_on_the_structures_mesh": -1.45, "parting_N1–H2_Å": 2.51, "bonded": "N to 2 Ru; H to 3 Ru; N to 1 Ru"}}, "at_the_top": {"bonds_to_the_slab_Å": {"N1–Ru(s)": [2.11], "H2–Ru(s)": [1.87], "N4–Ru(s)": [2.21]}, "own_bonds_Å": {"N1–H3": 1.03, "N1–N4": 1.44, "N4–H5": 1.03, "N4–H6": 1.03}, "bader_charge_e": -0.2, "bader_charges_e": {"N1": -0.66, "H2": 0.05, "H3": 0.35, "N4": -0.68, "H5": 0.37, "H6": 0.38}, "work_function_eV": {"the_layer_alone": 4.29, "with_it": 3.69}, "wavenumbers_cm-1": "1228i 172 194 255 348 421 463 512 580 890 1034 1055 1188 1281 1534 3264 3291 3356", "to_the_nearest_spectators_Å": ["H6–H(l) 1.83", "H3–H(l) 2.30"], "structure_Å": "N1 0.00 0.00 1.93; H2 0.33 -1.33 1.33; H3 0.50 0.16 2.82; N4 -1.42 0.19 2.07; H5 -1.87 -0.63 2.50; H6 -1.62 1.03 2.63; Ru(s) 0.57 0.53 -0.03; Ru(s) -0.77 -1.91 -0.07; Ru(s) -2.10 0.50 -0.02; H(l) -1.83 2.84 2.52; H(l) 2.55 1.19 2.55"}}, "doubts": ["The barrier to getting through the layer from the gas has no estimate here, and may be what limits this step."], "run_times": ["a search for a fragment's layers with the learned potential PET-MAD (124 atoms): 1,843 s on 16 vCPUs (AMD EPYC).", "anneals by molecular dynamics, and relaxations with a learned potential, and not DFT (84 atoms): 95 s on one shared H100.", "relaxations with a learned potential, and not DFT (84 atoms): 2 s on one shared H100.", "rev-vdW-DF2 relaxation of a slab in our DFT code, 4 runs (84 atoms): 69 to 133 s each on 16 vCPUs (AMD EPYC).", "rev-vdW-DF2 single point on a slab in our DFT code, with a search for lower electronic states, 4 runs (84 to 90 atoms): 44 to 492 s each on 16 vCPUs (AMD EPYC, Intel Xeon).", "a search for a fragment's poses with the learned potential PET-MAD (70 atoms): 143 s on 16 vCPUs (AMD EPYC).", "a search for a step's saddles with the learned potential PET-MAD, 2 runs (70 to 90 atoms): 1,416 to 1,587 s each on 16 vCPUs (AMD EPYC, Intel Xeon).", "a search for a fragment's poses among spectators with the learned potential PET-MAD (90 atoms): 489 s on 16 vCPUs (Intel Xeon).", "rev-vdW-DF2 search for a saddle and its ends in our DFT code, with the learned potential PET-MAD choosing the steps (90 atoms): 1,412 s on 16 vCPUs (Intel Xeon).", "r²SCAN+rVV10 single point on a slab in our DFT code, with a search for lower electronic states, 2 runs (84 to 90 atoms): 140 to 303 s each on 16 vCPUs (AMD EPYC, Intel Xeon).", "optB88-vdW single point on a slab in our DFT code, with a search for lower electronic states, 2 runs (84 to 90 atoms): 50 to 114 s each on 16 vCPUs (AMD EPYC, Intel Xeon).", "RPBE single point on a slab in our DFT code, with a search for lower electronic states, 2 runs (84 to 90 atoms): 44 to 87 s each on 16 vCPUs (AMD EPYC, Intel Xeon).", "rev-vdW-DF2 force constants of an adsorbate by finite differences in our DFT code (90 atoms): 406 s on 16 vCPUs (AMD EPYC)."]}